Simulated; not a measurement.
{"series": "Steps on Ta(110)", "what_changes": "the step's direction", "about": "These values are gathered from the members' own records, and the series may have further members that aren't given here. A pair of members is compared in the methods that have both. The methods disagree on it if two put it in opposite orders, each by more than any stated margin, and it's otherwise too close to tell if one is within that margin. Signs are counted likewise. A percentage is null where the mean size is within the margin. Agreement between methods doesn't show that they're right.", "quantities": [{"quantity": "the step's energy with the widest terraces calculated, in meV/Å", "methods_and_checks": ["Single points in VASP on PBEsol's structures, each stretched to the method's own bulk lattice, at 0 K and with no reconstruction. The slabs are about 18 Å thick, with 0.3 eV of smearing. The method missed our check against eight measured ratios of step energies, with a median error of 14% in r²SCAN+rVV10."], "members": [{"member": "the step along [001]", "note": "Of the (3 2 -1) face: In r²SCAN+rVV10, spin lowers the thinner slab by 8 meV for each period of step, so that method's values, which are without spin, aren't of its lowest state. The other methods weren't tried with spin. Of the (4 3 -1) face: In r²SCAN+rVV10, spin lowers the thinner slab by 8 meV for each period of step, so that method's values, which are without spin, aren't of its lowest state. The other methods weren't tried with spin. Of the (5 4 -1) face: In r²SCAN+rVV10, spin lowers the thinner slab by 21 meV for each period of step, so that method's values, which are without spin, aren't of its lowest state. The other methods weren't tried with spin. Of the (6 5 -1) face: In r²SCAN+rVV10, spin lowers the thinner slab by 7 meV for each period of step, so that method's values, which are without spin, aren't of its lowest state. The other methods weren't tried with spin. Of the (5 5 -2) face: In r²SCAN+rVV10, spin lowers the thinner slab by 3 meV for each period of step, so that method's values, which are without spin, aren't of its lowest state. The other methods weren't tried with spin.", "r²SCAN+rVV10": 137.8, "PBEsol": 145.0, "RPBE": 113.8, "LDA": 153.3}, {"member": "the step along [1-10]", "note": "Of the (3 2 -1) face: In r²SCAN+rVV10, spin lowers the thinner slab by 8 meV for each period of step, so that method's values, which are without spin, aren't of its lowest state. The other methods weren't tried with spin. Of the (4 3 -1) face: In r²SCAN+rVV10, spin lowers the thinner slab by 8 meV for each period of step, so that method's values, which are without spin, aren't of its lowest state. The other methods weren't tried with spin. Of the (5 4 -1) face: In r²SCAN+rVV10, spin lowers the thinner slab by 21 meV for each period of step, so that method's values, which are without spin, aren't of its lowest state. The other methods weren't tried with spin. Of the (6 5 -1) face: In r²SCAN+rVV10, spin lowers the thinner slab by 7 meV for each period of step, so that method's values, which are without spin, aren't of its lowest state. The other methods weren't tried with spin. Of the (5 5 -2) face: In r²SCAN+rVV10, spin lowers the thinner slab by 3 meV for each period of step, so that method's values, which are without spin, aren't of its lowest state. The other methods weren't tried with spin.", "r²SCAN+rVV10": 203.9, "PBEsol": 197.4, "RPBE": 168.9, "LDA": 201.4}, {"member": "the step along [1-11]", "note": "Of the (3 2 -1) face: In r²SCAN+rVV10, spin lowers the thinner slab by 8 meV for each period of step, so that method's values, which are without spin, aren't of its lowest state. The other methods weren't tried with spin. Of the (4 3 -1) face: In r²SCAN+rVV10, spin lowers the thinner slab by 8 meV for each period of step, so that method's values, which are without spin, aren't of its lowest state. The other methods weren't tried with spin. Of the (5 4 -1) face: In r²SCAN+rVV10, spin lowers the thinner slab by 21 meV for each period of step, so that method's values, which are without spin, aren't of its lowest state. The other methods weren't tried with spin. Of the (6 5 -1) face: In r²SCAN+rVV10, spin lowers the thinner slab by 7 meV for each period of step, so that method's values, which are without spin, aren't of its lowest state. The other methods weren't tried with spin. Of the (5 5 -2) face: In r²SCAN+rVV10, spin lowers the thinner slab by 3 meV for each period of step, so that method's values, which are without spin, aren't of its lowest state. The other methods weren't tried with spin.", "r²SCAN+rVV10": 191.3, "PBEsol": 181.7, "RPBE": 157.3, "LDA": 183.9}], "agreement": {"margin": 3.0, "all methods": {"on_each_member's_sign": {"agree": 3, "disagree": 0}, "on_each_pair's_order": {"agree": 3, "disagree": 0}}, "PBEsol against r²SCAN+rVV10": {"on_each_member's_sign": {"agree": 3, "disagree": 0}, "on_each_pair's_order": {"agree": 3, "disagree": 0}, "mean_difference": -2.97, "mean_absolute_difference_as_percent_of_the_mean_size": 4.4, "mean_absolute_difference_in_changes_between_members_as_percent_of_their_mean_size": 25.4}, "RPBE against r²SCAN+rVV10": {"on_each_member's_sign": {"agree": 3, "disagree": 0}, "on_each_pair's_order": {"agree": 3, "disagree": 0}, "mean_difference": -31.0, "mean_absolute_difference_as_percent_of_the_mean_size": 17.4, "mean_absolute_difference_in_changes_between_members_as_percent_of_their_mean_size": 16.6}, "LDA against r²SCAN+rVV10": {"on_each_member's_sign": {"agree": 3, "disagree": 0}, "on_each_pair's_order": {"agree": 3, "disagree": 0}, "mean_difference": 1.87, "mean_absolute_difference_as_percent_of_the_mean_size": 4.8, "mean_absolute_difference_in_changes_between_members_as_percent_of_their_mean_size": 34.6}}}]}